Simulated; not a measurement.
{"subject": "Diffusion of Nb along the Σ5 (310)[001] symmetric tilt boundary of Cu (fcc)", "series": ["Solutes and the host's own atoms diffusing along the Σ5 (310)[001] symmetric tilt boundary of Cu (fcc), in which the moving element changes", "Diffusion of Nb along grain boundaries of Cu (fcc), in which the boundary changes", "Diffusion of Nb along the Σ5 (310)[001] symmetric tilt boundary of metals, in which the host changes"], "method": "Plane-wave PAW r²SCAN, at a cutoff of 450 eV, with no spin–orbit coupling, zero-point energy, tunnelling or entropy. The periodic cell has 160 sites and one defect, 9.1 Å from its images. Its size is fixed, as are the atoms at its second boundary, 11.6 Å away. The perfect crystal's cell has 108 sites, and meshes that are about as dense. A learned potential proposed the defect's forms and the hops between them, some of several atoms at once, within about 4.5 Å of the boundary. An optimiser of ours then relaxed on r²SCAN's forces the forms that might be lowest, and the forms and saddles of the lowest routes, aiming at 0.03 eV/Å, on 4 k-points and with a Gaussian smearing of 0.25 eV. It passed by those of the host's hops that the potential, corrected by the case's DFT results, put about 0.3 eV or more under their route's top. Hops in which atoms pass from site to site in a ring round the cell were left out. Each relaxed hop was traced from end to end, in steps that move no atom by more than about 1 Å, so a short one may have no points but its ends and its top. No frequencies were calculated. Each energy is a single point on 32 k-points, with a search for lower electronic states, extrapolated from a smearing of 0.15 eV. There the program solves a few k-points and interpolates to the rest, and the search's trials take a coarser mesh. The other methods are such single points on r²SCAN's deciding structures, on 32 k-points, scaled to their own volume of Cu: PBEsol (360 eV, lengths × 0.9964) and RPBE (360 eV, lengths × 1.0269). Lengths, charges and moments are r²SCAN's. A route is a chain of hops that carries Nb on without end, at least partly along the named direction, and its migration barrier is its highest point over that defect's lowest form. A guest and its vacancy or extra atom travel together, within about half the cell's width, so routes on which they part are left out. Each activation energy counts from the lowest state in its own cell, so where the boundary binds the mover it can have a higher one than the crystal and still carry more. An activation energy adds the cost of forming that defect from the lowest state of Nb in the same cell, with the host's atoms taken from or given to the perfect crystal.", "known_errors": "In random cases without a gap, a second search, twice as hard and on another potential, changed the easiest direction's value by 0.03 eV on average (2% of the mean value), and by over 0.1 eV in 4 of 32, and the other direction's by 0.02 eV on average (1% of the mean value), and by over 0.1 eV in 3 of 32. In tests, mostly of metals' grain boundaries, a new search in a cell of about twice the area changed the easiest direction's value by 0.15 eV on average (8% of the mean value), and by over 0.1 eV in 7 of 12, and the other direction's by 0.13 eV on average (6% of the mean value), and by over 0.1 eV in 3 of 11. One ordered boundary or interface at 0 K isn't a real one, which is more disordered and has many routes.", "lab_check": "This sort missed its lab check, of activation energies in metals. Differences between guests in one metal were off by 0.41 eV, or 148% of their measured size. Differences between metals' self-diffusion were off by 0.50 eV, or 54% of their measured size. Most guests' measurements are of the triple product, which includes segregation, and were compared with the route's top over the guest in the perfect crystal. The median of three of our higher-energy boundaries stood for a polycrystal. Each was taken in its easiest direction, though a real polycrystal needs the harder ones too.", "clean_boundary": {"method": "r²SCAN", "crystal": "fcc", "sigma": 5, "disorientation_deg": 36.87, "energy_J_m2": 0.972, "excess_volume_A": 0.33, "work_of_separation_J_m2": 2.82, "roomiest_hole_radius_A": 2.03, "roomiest_hole_radius_in_the_bulk_A": 1.79, "repeat_in_coincidence_cells": 1, "found_by": "A search of 1,189 trials on interatomic potentials, ranked by the learned PET-MAD, varied the grains' slide, the boundary's number of atoms and its repeat, at the crystal's composition. r²SCAN relaxed the lowest candidates, and this is the lowest of those that ended soundly, or the simplest that ties with it."}, "doubts": ["Some of these results are doubtful; see the notes after them."], "in_the_perfect_crystal": [{"defect": "Nb on a site", "searched": {"PET-MAD": {"starts": 5, "forms": 1}, "r²SCAN": {"forms": 1}}, "forms": [{"form": "A", "Nb": {"neighbours_A": {"Cu": [2.59, 2.6, 2.6, 2.6, 2.6, 2.6, 2.6, 2.6, 2.6, 2.6, 2.6, 2.6]}, "next_atom_beyond_those_A": 3.57, "Voronoi_volume_A3": 12.4, "from_the_nearest_Cu_site_A": 0.0, "Bader_charge_e": 1.1, "moment_muB": 0.0}, "over_the_lowest_form_eV": {"r²SCAN": 0.0}}], "lowest_form_over_the_lowest_state_of_Nb_here_eV": {"r²SCAN": 0.0, "PBEsol": 0.0, "RPBE": 0.0}}, {"defect": "Nb in place of Cu, with one Cu vacancy", "searched": {"PET-MAD": {"starts": 20, "forms": 6, "paths": 27}, "r²SCAN": {"forms": 9, "paths": 2, "further_tops_looked_at": 2}}, "forms": [{"form": "A", "Nb": {"neighbours_A": {"Cu": [2.55, 2.55, 2.55, 2.55, 2.59, 2.59, 2.65, 2.65, 2.65, 2.65, 2.7]}, "next_atom_beyond_those_A": 3.37, "Voronoi_volume_A3": 13.7, "from_the_nearest_Cu_site_A": 0.19, "Bader_charge_e": 1.12, "moment_muB": 0.0}, "emptiest_Cu_site_before_it_was_emptied": {"neighbours_A": {"Cu": [2.53, 2.53, 2.53, 2.53, 2.53, 2.53, 2.53, 2.53, 2.53, 2.53, 2.53, 2.53]}, "next_atom_beyond_those_A": 3.58, "Voronoi_volume_A3": 11.4}, "nearest_atom_to_that_site_now_A": 2.34, "Nb_to_that_A": 2.34, "over_the_lowest_form_eV": {"r²SCAN": 0.0}}, {"form": "B", "Nb": {"neighbours_A": {"Cu": [2.59, 2.59, 2.59, 2.59, 2.6, 2.6, 2.6, 2.6, 2.6, 2.6, 2.61, 2.61]}, "next_atom_beyond_those_A": 3.55, "Voronoi_volume_A3": 12.4, "from_the_nearest_Cu_site_A": 0.02, "Bader_charge_e": 1.1, "moment_muB": 0.0}, "emptiest_Cu_site_before_it_was_emptied": {"neighbours_A": {"Cu": [2.53, 2.53, 2.53, 2.53, 2.53, 2.53, 2.53, 2.53, 2.53, 2.53, 2.53, 2.53]}, "next_atom_beyond_those_A": 3.58, "Voronoi_volume_A3": 11.4}, "nearest_atom_to_that_site_now_A": 2.45, "Nb_to_that_A": 4.36, "over_the_lowest_form_eV": {"r²SCAN": 0.03}}, {"form": "C", "Nb": {"neighbours_A": {"Cu": [2.59, 2.59, 2.6, 2.6, 2.6, 2.6, 2.6, 2.6, 2.6, 2.6, 2.6, 2.61]}, "next_atom_beyond_those_A": 3.56, "Voronoi_volume_A3": 12.4, "from_the_nearest_Cu_site_A": 0.01, "Bader_charge_e": 1.1, "moment_muB": 0.0}, "emptiest_Cu_site_before_it_was_emptied": {"neighbours_A": {"Cu": [2.53, 2.53, 2.53, 2.53, 2.53, 2.53, 2.53, 2.53, 2.53, 2.53, 2.53, 2.53]}, "next_atom_beyond_those_A": 3.58, "Voronoi_volume_A3": 11.4}, "nearest_atom_to_that_site_now_A": 2.48, "Nb_to_that_A": 6.68, "over_the_lowest_form_eV": {"r²SCAN": 0.04}}, {"form": "D", "Nb": {"neighbours_A": {"Cu": [2.59, 2.59, 2.59, 2.59, 2.6, 2.6, 2.6, 2.6, 2.6, 2.6, 2.62, 2.63]}, "next_atom_beyond_those_A": 3.55, "Voronoi_volume_A3": 12.4, "from_the_nearest_Cu_site_A": 0.03, "Bader_charge_e": 1.1, "moment_muB": 0.0}, "emptiest_Cu_site_before_it_was_emptied": {"neighbours_A": {"Cu": [2.53, 2.53, 2.53, 2.53, 2.53, 2.53, 2.53, 2.53, 2.53, 2.53, 2.53, 2.53]}, "next_atom_beyond_those_A": 3.58, "Voronoi_volume_A3": 11.4}, "nearest_atom_to_that_site_now_A": 2.4, "Nb_to_that_A": 5.03, "over_the_lowest_form_eV": {"r²SCAN": 0.06}}], "lowest_form_over_the_lowest_state_of_Nb_here_eV": {"r²SCAN": 1.08, "PBEsol": 1.19, "RPBE": 0.96}, "main_hops": [{"hop": 1, "between_forms": ["A", "A"], "atoms_that_move_A": [["Nb", 2.15]], "Nb_at_the_top": {"neighbours_A": {"Cu": [2.45, 2.45, 2.45, 2.45, 2.76, 2.77, 2.77, 2.77]}, "next_atom_beyond_those_A": 3.27, "Voronoi_volume_A3": 15.2, "Bader_charge_e": 1.15, "moment_muB": 0.0}, "top_over_its_two_ends_eV": {"r²SCAN": [0.59, 0.59]}, "top_over_the_lowest_form_eV": {"r²SCAN": 0.59}}, {"hop": 2, "between_forms": ["A", "B"], "atoms_that_move_A": [["Cu", 2.43]], "Cu_at_the_top": {"neighbours_A": {"Cu": [2.34, 2.34, 2.34, 2.34]}, "next_atom_beyond_those_A": 2.68, "Voronoi_volume_A3": 14.4, "Bader_charge_e": 0.05, "moment_muB": 0.0}, "top_over_its_two_ends_eV": {"r²SCAN": [0.7, 0.68]}, "top_over_the_lowest_form_eV": {"r²SCAN": 0.7}}], "lowest_route_in_any_direction": {"hops_in_a_repeat": 7, "repeat_A": 2.53, "highest_hop": 2, "migration_barrier_eV": {"r²SCAN": 0.7, "PBEsol": 0.71, "RPBE": 0.63}}}, {"defect": "Nb as an interstitial, or on a site beside an interstitial Cu atom", "not_calculated": "The learned potential put this defect's forms, and any routes that it found, over 1 eV above another's."}], "at_the_boundary": [{"defect": "Nb on a site", "searched": {"PET-MAD": {"starts": 25, "forms": 9}, "r²SCAN": {"forms": 1}}, "forms": [{"form": "A", "Nb": {"height_A": 0.0, "neighbours_A": {"Cu": [2.67, 2.68, 2.7, 2.7, 2.7, 2.7, 2.83, 2.84, 2.84, 2.84, 2.86, 2.87, 2.87, 2.87]}, "next_atom_beyond_those_A": 3.52, "Voronoi_volume_A3": 14.8, "from_the_nearest_Cu_site_A": 0.04, "Bader_charge_e": 1.22, "moment_muB": 0.0}, "over_the_lowest_form_eV": {"r²SCAN": 0.0}}], "lowest_form_over_the_lowest_state_of_Nb_here_eV": {"r²SCAN": 0.0, "PBEsol": 0.0, "RPBE": 0.0}}, {"defect": "Nb in place of Cu, with one Cu vacancy", "searched": {"PET-MAD": {"starts": 202, "forms": 177, "paths": 357}, "r²SCAN": {"forms": 20, "paths": 15, "further_tops_looked_at": 13}}, "forms": [{"form": "A", "Nb": {"height_A": 0.01, "neighbours_A": {"Cu": [2.66, 2.68, 2.69, 2.7, 2.7, 2.7, 2.83, 2.83, 2.83, 2.83, 2.84, 2.86, 2.87, 2.87]}, "next_atom_beyond_those_A": 3.46, "Voronoi_volume_A3": 14.7, "from_the_nearest_Cu_site_A": 0.04, "Bader_charge_e": 1.23, "moment_muB": 0.0}, "emptiest_Cu_site_before_it_was_emptied": {"height_A": 1.15, "neighbours_A": {"Cu": [2.29, 2.42, 2.44, 2.44, 2.44, 2.51, 2.52, 2.52, 2.65, 2.65]}, "next_atom_beyond_those_A": 3.43, "Voronoi_volume_A3": 11.9}, "nearest_atom_to_that_site_now_A": 1.98, "Nb_to_that_A": 4.63, "over_the_lowest_form_eV": {"r²SCAN": 0.0}}, {"form": "B", "Nb": {"height_A": 2.02, "neighbours_A": {"Cu": [2.5, 2.53, 2.56, 2.59, 2.59, 2.64, 2.72, 2.73, 2.75, 2.75, 2.83]}, "next_atom_beyond_those_A": 3.26, "Voronoi_volume_A3": 14.0, "from_the_nearest_Cu_site_A": 0.25, "Bader_charge_e": 1.13, "moment_muB": 0.0}, "emptiest_Cu_site_before_it_was_emptied": {"height_A": 2.71, "neighbours_A": {"Cu": [2.44, 2.44, 2.5, 2.51, 2.51, 2.52, 2.52, 2.54, 2.56, 2.56, 2.56, 2.89]}, "next_atom_beyond_those_A": 3.55, "Voronoi_volume_A3": 11.6}, "nearest_atom_to_that_site_now_A": 1.88, "Nb_to_that_A": 2.31, "over_the_lowest_form_eV": {"r²SCAN": 1.06}}, {"form": "C", "Nb": {"height_A": 2.0, "neighbours_A": {"Cu": [2.46, 2.56, 2.57, 2.58, 2.62, 2.63, 2.7, 2.71, 2.72, 2.76, 2.85]}, "next_atom_beyond_those_A": 3.26, "Voronoi_volume_A3": 14.2, "from_the_nearest_Cu_site_A": 0.24, "Bader_charge_e": 1.12, "moment_muB": 0.0}, "emptiest_Cu_site_before_it_was_emptied": {"height_A": 1.56, "neighbours_A": {"Cu": [2.43, 2.43, 2.52, 2.52, 2.53, 2.53, 2.53, 2.55, 2.55, 2.56, 2.82, 3.13]}, "next_atom_beyond_those_A": 3.55, "Voronoi_volume_A3": 12.2}, "nearest_atom_to_that_site_now_A": 2.15, "Nb_to_that_A": 2.31, "over_the_lowest_form_eV": {"r²SCAN": 1.12}}, {"form": "D", "Nb": {"height_A": 1.33, "neighbours_A": {"Cu": [2.5, 2.51, 2.57, 2.57, 2.62, 2.65, 2.66, 2.7, 2.7, 2.74, 2.81, 2.88]}, "next_atom_beyond_those_A": 3.34, "Voronoi_volume_A3": 13.4, "from_the_nearest_Cu_site_A": 0.27, "Bader_charge_e": 1.16, "moment_muB": 0.0}, "emptiest_Cu_site_before_it_was_emptied": {"height_A": 2.71, "neighbours_A": {"Cu": [2.44, 2.44, 2.5, 2.51, 2.51, 2.52, 2.52, 2.54, 2.56, 2.56, 2.56, 2.89]}, "next_atom_beyond_those_A": 3.55, "Voronoi_volume_A3": 11.6}, "nearest_atom_to_that_site_now_A": 2.09, "Nb_to_that_A": 3.76, "over_the_lowest_form_eV": {"r²SCAN": 1.13}}, {"form": "E", "Nb": {"height_A": 1.79, "neighbours_A": {"Cu": [2.6, 2.69, 2.75, 2.77, 2.79, 2.82, 2.82, 2.86, 2.88, 2.9, 2.94, 2.97]}, "next_atom_beyond_those_A": 3.38, "Voronoi_volume_A3": 16.7, "from_the_nearest_Cu_site_A": 1.42, "Bader_charge_e": 1.17, "moment_muB": 0.0}, "emptiest_Cu_site_before_it_was_emptied": {"height_A": 2.71, "neighbours_A": {"Cu": [2.44, 2.44, 2.5, 2.51, 2.51, 2.52, 2.52, 2.54, 2.56, 2.56, 2.56, 2.89]}, "next_atom_beyond_those_A": 3.55, "Voronoi_volume_A3": 11.6}, "nearest_atom_to_that_site_now_A": 1.47, "Nb_to_that_A": 1.47, "host_atoms_well_off_their_sites": 1, "over_the_lowest_form_eV": {"r²SCAN": 1.2}}], "main_hops": [{"hop": 1, "between_forms": ["one that isn't listed", "one that isn't listed"], "atoms_that_move_A": [["Cu", 2.52]], "Cu_at_the_top": {"height_A": 0.6, "neighbours_A": {"Cu": [2.28, 2.29, 2.3]}, "next_atom_beyond_those_A": 2.57, "Voronoi_volume_A3": 13.9, "Bader_charge_e": -0.08, "moment_muB": 0.0}, "top_over_the_lowest_form_eV": {"r²SCAN": 1.27}}, {"hop": 2, "between_forms": ["one that isn't listed", "one that isn't listed"], "atoms_that_move_A": [["Cu", 2.33]], "Cu_at_the_top": {"height_A": 1.15, "neighbours_A": {"Cu": [2.33, 2.37, 2.39, 2.52, 2.59, 2.88, 2.88], "Nb": [2.47]}, "next_atom_beyond_those_A": 3.22, "Voronoi_volume_A3": 14.4, "Bader_charge_e": -0.16, "moment_muB": 0.0}, "top_over_the_lowest_form_eV": {"r²SCAN": 1.28}}, {"hop": 3, "between_forms": ["B", "E"], "atoms_that_move_A": [["Cu", 1.91], ["Nb", 1.21]], "Nb_at_the_top": {"height_A": 1.87, "neighbours_A": {"Cu": [2.59, 2.65, 2.65, 2.66, 2.67, 2.7, 2.73, 2.91, 2.95, 2.99, 3.0, 3.04, 3.14, 3.32]}, "next_atom_beyond_those_A": 3.68, "Voronoi_volume_A3": 16.1, "Bader_charge_e": 1.17, "moment_muB": -0.0}, "top_over_its_two_ends_eV": {"r²SCAN": [0.29, 0.14]}, "top_over_the_lowest_form_eV": {"r²SCAN": 1.35}}, {"hop": 4, "between_forms": ["C", "D"], "atoms_that_move_A": [["Cu", 2.68], ["Nb", 2.47]], "Nb_at_the_top": {"height_A": 1.75, "neighbours_A": {"Cu": [2.43, 2.47, 2.56, 2.62, 2.66, 2.73, 2.74, 2.79, 2.86, 2.89]}, "next_atom_beyond_those_A": 3.21, "Voronoi_volume_A3": 15.0, "Bader_charge_e": 1.14, "moment_muB": -0.0}, "top_over_its_two_ends_eV": {"r²SCAN": [0.43, 0.42]}, "top_over_the_lowest_form_eV": {"r²SCAN": 1.55}}], "lowest_route_along_[001]": {"hops_in_a_repeat": 15, "repeat_A": {"[001]": 3.58, "[1-30]": 0.0}, "highest_hop": 3, "migration_barrier_eV": {"r²SCAN": 1.35, "PBEsol": 1.37, "RPBE": 1.22}}, "lowest_route_along_[1-30]": {"hops_in_a_repeat": 14, "repeat_A": {"[001]": 0.0, "[1-30]": 5.65}, "highest_hop": 4, "migration_barrier_eV": {"r²SCAN": 1.55, "PBEsol": 1.57, "RPBE": 1.35}}}, {"defect": "Nb as an interstitial, or on a site beside an interstitial Cu atom", "searched": {"PET-MAD": {"starts": 131, "forms": 60, "paths": 640}, "r²SCAN": {"forms": 18, "paths": 17, "further_tops_looked_at": 14}}, "forms": [{"form": "A", "Nb": {"height_A": 0.0, "neighbours_A": {"Cu": [2.68, 2.69, 2.7, 2.7, 2.71, 2.71, 2.85, 2.86, 2.86, 2.87, 2.87, 2.88, 2.88, 2.89]}, "next_atom_beyond_those_A": 3.46, "Voronoi_volume_A3": 15.0, "from_the_nearest_Cu_site_A": 0.05, "Bader_charge_e": 1.23, "moment_muB": 0.0}, "Cu_atom_farthest_off_a_site": {"height_A": 0.02, "neighbours_A": {"Cu": [2.3, 2.3, 2.31, 2.36, 2.36, 2.36, 2.37, 2.51, 2.52, 2.74, 2.8]}, "next_atom_beyond_those_A": 3.78, "Voronoi_volume_A3": 10.3, "from_the_nearest_Cu_site_A": 1.92}, "Nb_to_that_A": 3.78, "host_atoms_well_off_their_sites": 1, "over_the_lowest_form_eV": {"r²SCAN": 0.0}}, {"form": "B", "Nb": {"height_A": 1.01, "neighbours_A": {"Cu": [2.39, 2.55, 2.55, 2.57, 2.59, 2.62, 2.64, 2.67, 2.72, 2.77, 3.02]}, "next_atom_beyond_those_A": 3.49, "Voronoi_volume_A3": 13.6, "from_the_nearest_Cu_site_A": 0.2, "Bader_charge_e": 1.09, "moment_muB": 0.0}, "Cu_atom_farthest_off_a_site": {"height_A": 0.14, "neighbours_A": {"Cu": [2.28, 2.3, 2.34, 2.34, 2.35, 2.38, 2.38, 2.5, 2.58, 2.6]}, "next_atom_beyond_those_A": 3.0, "Voronoi_volume_A3": 10.4, "from_the_nearest_Cu_site_A": 1.95}, "Nb_to_that_A": 5.25, "host_atoms_well_off_their_sites": 1, "over_the_lowest_form_eV": {"r²SCAN": 1.21}}, {"form": "C", "Nb": {"height_A": 1.06, "neighbours_A": {"Cu": [2.47, 2.47, 2.52, 2.53, 2.55, 2.61, 2.68, 2.68, 2.68, 2.9, 3.0, 3.01]}, "next_atom_beyond_those_A": 3.39, "Voronoi_volume_A3": 13.4, "from_the_nearest_Cu_site_A": 0.41, "Bader_charge_e": 1.12, "moment_muB": 0.0}, "Cu_atom_farthest_off_a_site": {"height_A": 0.1, "neighbours_A": {"Cu": [2.29, 2.32, 2.33, 2.34, 2.34, 2.35, 2.5, 2.56, 2.73, 2.91], "Nb": [2.52]}, "next_atom_beyond_those_A": 3.75, "Voronoi_volume_A3": 10.6, "from_the_nearest_Cu_site_A": 1.94}, "Nb_to_that_A": 2.52, "host_atoms_well_off_their_sites": 1, "over_the_lowest_form_eV": {"r²SCAN": 1.28}}, {"form": "D", "Nb": {"height_A": 0.78, "neighbours_A": {"Cu": [2.5, 2.56, 2.57, 2.6, 2.62, 2.66, 2.7, 2.73, 2.76, 2.78, 2.8]}, "next_atom_beyond_those_A": 3.12, "Voronoi_volume_A3": 13.9, "from_the_nearest_Cu_site_A": 0.48, "Bader_charge_e": 1.13, "moment_muB": 0.0}, "Cu_atom_farthest_off_a_site": {"height_A": 0.37, "neighbours_A": {"Cu": [2.35, 2.36, 2.38, 2.38, 2.41, 2.44, 2.47, 2.48, 2.48, 2.52]}, "next_atom_beyond_those_A": 3.35, "Voronoi_volume_A3": 10.9, "from_the_nearest_Cu_site_A": 1.7}, "Nb_to_that_A": 5.26, "host_atoms_well_off_their_sites": 4, "over_the_lowest_form_eV": {"r²SCAN": 1.4}}, {"form": "E", "Nb": {"height_A": 0.07, "neighbours_A": {"Cu": [2.49, 2.52, 2.54, 2.57, 2.58, 2.6, 2.63, 2.64, 2.66, 2.67]}, "next_atom_beyond_those_A": 3.15, "Voronoi_volume_A3": 13.3, "from_the_nearest_Cu_site_A": 0.25, "Bader_charge_e": 1.06, "moment_muB": 0.0}, "Cu_atom_farthest_off_a_site": {"height_A": 0.08, "neighbours_A": {"Cu": [2.28, 2.3, 2.31, 2.35, 2.36, 2.37, 2.37, 2.48, 2.61, 2.69, 2.92]}, "next_atom_beyond_those_A": 3.68, "Voronoi_volume_A3": 10.4, "from_the_nearest_Cu_site_A": 1.96}, "Nb_to_that_A": 4.18, "host_atoms_well_off_their_sites": 1, "over_the_lowest_form_eV": {"r²SCAN": 1.58}}], "main_hops": [{"hop": 1, "between_forms": ["C", "one that isn't listed"], "atoms_that_move_A": [["Nb", 1.54], ["Cu", 1.34], ["Cu", 1.16]], "Nb_at_the_top": {"height_A": 0.72, "neighbours_A": {"Cu": [2.45, 2.47, 2.48, 2.54, 2.58, 2.63, 2.68, 2.79, 2.8, 2.89, 2.91, 3.03]}, "next_atom_beyond_those_A": 3.54, "Voronoi_volume_A3": 13.5, "Bader_charge_e": 1.1, "moment_muB": 0.0}, "top_over_the_lowest_form_eV": {"r²SCAN": 1.57}}, {"hop": 2, "between_forms": ["B", "D"], "atoms_that_move_A": [["Cu", 2.71], ["Nb", 1.8], ["Cu", 1.04], ["Cu", 0.81]], "Nb_at_the_top": {"height_A": 0.83, "neighbours_A": {"Cu": [2.4, 2.54, 2.57, 2.57, 2.61, 2.69, 2.76, 2.77, 2.77, 2.8, 3.04]}, "next_atom_beyond_those_A": 3.26, "Voronoi_volume_A3": 14.2, "Bader_charge_e": 1.12, "moment_muB": 0.0}, "top_over_its_two_ends_eV": {"r²SCAN": [0.44, 0.25]}, "top_over_the_lowest_form_eV": {"r²SCAN": 1.65}}, {"hop": 3, "between_forms": ["E", "C"], "atoms_that_move_A": [["Nb", 2.81], ["Cu", 2.46], ["Cu", 2.27], ["Cu", 1.91]], "Nb_at_the_top": {"height_A": 0.15, "neighbours_A": {"Cu": [2.42, 2.53, 2.53, 2.56, 2.63, 2.63, 2.64, 2.66, 2.69, 2.74]}, "next_atom_beyond_those_A": 3.12, "Voronoi_volume_A3": 13.8, "Bader_charge_e": 1.12, "moment_muB": 0.0}, "top_over_its_two_ends_eV": {"r²SCAN": [0.45, 0.76]}, "top_over_the_lowest_form_eV": {"r²SCAN": 2.04}}], "lowest_route_along_[001]": {"hops_in_a_repeat": 8, "repeat_A": {"[001]": 3.58, "[1-30]": 0.0}, "highest_hop": 2, "migration_barrier_eV": {"r²SCAN": 1.65, "PBEsol": 1.66, "RPBE": 1.4}}, "lowest_route_along_[1-30]": {"hops_in_a_repeat": 8, "repeat_A": {"[001]": 0.0, "[1-30]": 5.65}, "highest_hop": 3, "migration_barrier_eV": {"r²SCAN": 2.04, "PBEsol": 2.07, "RPBE": 1.69}}}], "result": {"in the perfect crystal": {"carried_in_r²SCAN_by": "Nb in place of Cu, with one Cu vacancy", "activation_energy_eV": {"r²SCAN": 1.78, "PBEsol": 1.89, "RPBE": 1.59}}, "along [001]": {"carried_in_r²SCAN_by": "Nb as an interstitial, or on a site beside an interstitial Cu atom", "activation_energy_eV": {"r²SCAN": 1.95, "PBEsol": 1.96, "RPBE": 1.68}}, "along [1-30]": {"carried_in_r²SCAN_by": "Nb in place of Cu, with one Cu vacancy", "activation_energy_eV": {"r²SCAN": 2.27, "PBEsol": 2.34, "RPBE": 1.95}}, "segregation_energy_eV_negative_if_bound": {"r²SCAN": -1.22, "PBEsol": -1.2, "RPBE": -0.93}, "easiest_top_over_the_lowest_state_in_the_perfect_crystal_eV": {"r²SCAN": 0.73, "PBEsol": 0.76, "RPBE": 0.75}, "easiest_direction_less_the_perfect_crystal_eV": {"r²SCAN": 0.17, "PBEsol": 0.06, "RPBE": 0.09}, "agreement": "The methods agree on the sign. In r²SCAN, PBEsol and RPBE the activation energy is higher along the boundary. They span 0.11 eV, or 65% of the largest.", "with_the_segregation_energy_counted": {"about": "That difference plus the segregation energy is the change in the activation energy of the flux of Nb, while it's dilute and in equilibrium with the perfect crystal. A strongly bound one soon fills its sites, and then gains less.", "easiest_direction_less_the_perfect_crystal_eV": {"r²SCAN": -1.05, "PBEsol": -1.14, "RPBE": -0.84}, "agreement": "The methods agree on the sign. In r²SCAN, PBEsol and RPBE that flux has a lower activation energy along the boundary. They span 0.30 eV, or 26% of the largest."}, "log10_rates": {"about": "The common logarithm of (kT/h) exp(−E/kT), per second, with that activation energy as E. The prefactor is assumed, and entropies and correlation are left out, so it may be off by a few powers of ten.", "at_100_C": {"easiest direction": {"r²SCAN": -13.4, "PBEsol": -13.6, "RPBE": -9.8, "spread": 3.8}, "perfect crystal": {"r²SCAN": -11.2, "PBEsol": -12.6, "RPBE": -8.6, "spread": 4.0}}, "at_400_C": {"easiest direction": {"r²SCAN": -1.5, "PBEsol": -1.5, "RPBE": 0.6, "spread": 2.1}, "perfect crystal": {"r²SCAN": -0.2, "PBEsol": -1.0, "RPBE": 1.2, "spread": 2.2}}}}, "structures": {"of": "Nb as an interstitial, or on a site beside an interstitial Cu atom, at the boundary, relaxed in r²SCAN", "cell_A": [[7.1513, 5.6536, 0.0], [-7.1513, 5.6536, 0.0], [0.0, 0.0, 23.2678]], "boundary_at_z_A": 11.63, "symbols": "Cu Cu Cu Cu Cu Cu Cu Cu Cu Cu Cu Cu Cu Cu Cu Cu Cu Cu Cu Cu Cu Cu Cu Cu Cu Cu Cu Cu Cu Cu Cu Cu Cu Cu Cu Cu Cu Cu Cu Cu Cu Cu Cu Cu Cu Cu Cu Cu Cu Cu Cu Cu Cu Cu Cu Cu Cu Cu Cu Cu Cu Cu Cu Cu Cu Cu Cu Cu Cu Cu Cu Cu Cu Cu Cu Cu Cu Cu Cu Cu Cu Cu Cu Cu Cu Cu Cu Cu Cu Cu Cu Cu Cu Cu Cu Cu Cu Cu Cu Cu Cu Cu Cu Cu Cu Cu Cu Cu Cu Cu Cu Cu Cu Cu Cu Cu Cu Cu Cu Cu Cu Cu Cu Cu Cu Cu Cu Cu Cu Cu Cu Cu Cu Cu Cu Cu Cu Cu Cu Cu Cu Cu Cu Cu Cu Cu Cu Cu Cu Cu Cu Cu Cu Cu Cu Cu Cu Cu Cu Cu Nb", "lowest_form_A": [[-0.89, 10.37, 0.0], [-2.68, 6.55, 0.0], [-2.68, 8.78, 1.15], [-0.89, 7.06, 1.56], [-0.89, 7.06, 21.7], [-2.68, 8.78, 22.12], [2.68, 4.71, 0.0], [0.89, 0.9, 0.0], [0.89, 3.13, 1.15], [2.68, 1.4, 1.56], [2.68, 1.4, 21.7], [0.89, 3.13, 22.12], [2.68, 10.37, 0.0], [0.89, 6.55, 0.0], [0.89, 8.78, 1.15], [2.68, 7.06, 1.56], [2.68, 7.06, 21.7], [0.89, 8.78, 22.12], [6.26, 10.37, 0.0], [4.47, 6.55, 0.0], [4.47, 8.78, 1.15], [6.26, 7.06, 1.56], [6.26, 7.06, 21.7], [4.47, 8.78, 22.12], [-2.68, 11.01, 2.09], [-0.89, 9.35, 2.7], [-2.68, 7.6, 3.28], [-0.89, 5.92, 3.81], [-2.68, 9.89, 4.37], [-0.88, 8.18, 4.96], [-2.67, 6.48, 5.52], [-0.89, 10.44, 6.06], [-2.68, 8.75, 6.61], [-0.86, 7.04, 7.23], [-2.69, 11.0, 7.74], [-0.9, 9.32, 8.3], [-2.7, 7.58, 8.8], [-0.88, 5.88, 9.5], [-2.65, 9.92, 9.98], [-1.09, 8.08, 10.45], [-2.79, 6.49, 11.63], [-0.88, 10.3, 11.63], [-1.11, 8.09, 12.81], [-2.66, 9.94, 13.28], [-0.88, 5.9, 13.76], [-2.7, 7.59, 14.47], [-0.9, 9.33, 14.96], [-2.69, 11.01, 15.52], [-0.86, 7.05, 16.03], [-2.68, 8.76, 16.66], [-0.89, 10.45, 17.2], [-2.67, 6.49, 17.75], [-0.88, 8.19, 18.31], [-2.68, 9.9, 18.9], [-0.89, 5.93, 19.45], [-2.68, 7.61, 19.98], [-0.89, 9.35, 20.57], [-2.68, 11.01, 21.18], [0.89, 5.36, 2.09], [2.68, 3.7, 2.69], [0.89, 1.95, 3.27], [2.69, 0.27, 3.81], [0.89, 4.23, 4.36], [2.68, 2.54, 4.94], [0.9, 0.84, 5.49], [2.67, 4.79, 6.06], [0.9, 3.09, 6.63], [2.67, 1.39, 7.18], [0.9, 5.34, 7.8], [2.68, 3.66, 8.3], [0.9, 1.93, 8.93], [2.71, 0.3, 9.5], [0.9, 4.15, 10.11], [2.79, 2.53, 10.46], [0.9, -1.26, 13.38], [2.79, 4.7, 11.63], [2.8, 2.54, 12.8], [0.9, 4.17, 13.14], [2.71, 0.31, 13.76], [0.9, 1.95, 14.33], [2.67, 3.68, 14.96], [0.9, 5.36, 15.46], [2.67, 1.4, 16.08], [0.9, 3.1, 16.64], [2.66, 4.8, 17.2], [0.9, 0.84, 17.78], [2.68, 2.54, 18.32], [0.9, 4.24, 18.91], [2.69, 0.28, 19.45], [0.9, 1.96, 20.0], [2.68, 3.7, 20.58], [0.9, 5.36, 21.18], [0.89, 11.01, 2.09], [2.68, 9.35, 2.7], [0.89, 7.6, 3.28], [2.68, 5.92, 3.81], [0.89, 9.88, 4.38], [2.68, 8.18, 4.96], [0.9, 6.48, 5.52], [2.68, 10.44, 6.06], [0.9, 8.74, 6.66], [2.65, 7.04, 7.23], [0.9, 11.03, 7.72], [2.69, 9.32, 8.3], [0.9, 7.6, 9.01], [2.68, 5.88, 9.5], [0.9, 10.02, 9.89], [2.89, 8.08, 10.45], [0.9, 6.22, 11.56], [2.68, 10.29, 11.63], [2.91, 8.09, 12.81], [0.9, 8.52, 11.65], [2.68, 5.9, 13.76], [0.9, 7.62, 14.24], [2.69, 9.34, 14.96], [0.9, 11.05, 15.55], [2.65, 7.05, 16.03], [0.9, 8.75, 16.6], [2.69, 10.45, 17.2], [0.9, 6.49, 17.74], [2.68, 8.19, 18.31], [0.9, 9.89, 18.89], [2.68, 5.93, 19.45], [0.9, 7.61, 19.99], [2.68, 9.35, 20.57], [0.9, 11.01, 21.17], [4.47, 11.01, 2.09], [6.26, 9.35, 2.69], [4.47, 7.6, 3.28], [6.25, 5.93, 3.81], [4.47, 9.89, 4.37], [6.26, 8.19, 4.94], [4.46, 6.48, 5.52], [6.28, 10.44, 6.06], [4.47, 8.75, 6.61], [6.28, 7.04, 7.18], [4.48, 11.0, 7.74], [6.27, 9.32, 8.3], [4.49, 7.58, 8.8], [6.24, 5.95, 9.5], [4.45, 9.92, 9.98], [6.16, 8.18, 10.46], [4.59, 6.49, 11.63], [6.16, 10.35, 11.63], [6.16, 8.19, 12.8], [4.46, 9.94, 13.28], [6.23, 5.97, 13.77], [4.5, 7.59, 14.47], [6.28, 9.33, 14.96], [4.49, 11.01, 15.52], [6.28, 7.06, 16.08], [4.47, 8.76, 16.66], [6.28, 10.46, 17.2], [4.46, 6.49, 17.75], [6.26, 8.2, 18.32], [4.47, 9.9, 18.9], [6.25, 5.93, 19.45], [4.47, 7.61, 19.99], [6.26, 9.35, 20.58], [4.47, 11.01, 21.18], [0.9, 0.99, 11.63]], "top_of_the_easiest_route_A": [[-0.89, 10.37, 0.0], [-2.68, 6.55, 0.0], [-2.68, 8.78, 1.15], [-0.89, 7.06, 1.56], [-0.89, 7.06, 21.7], [-2.68, 8.78, 22.12], [2.68, 4.71, 0.0], [0.89, 0.9, 0.0], [0.89, 3.13, 1.15], [2.68, 1.4, 1.56], [2.68, 1.4, 21.7], [0.89, 3.13, 22.12], [2.68, 10.37, 0.0], [0.89, 6.55, 0.0], [0.89, 8.78, 1.15], [2.68, 7.06, 1.56], [2.68, 7.06, 21.7], [0.89, 8.78, 22.12], [6.26, 10.37, 0.0], [4.47, 6.55, 0.0], [4.47, 8.78, 1.15], [6.26, 7.06, 1.56], [6.26, 7.06, 21.7], [4.47, 8.78, 22.12], [-2.69, 11.0, 2.08], [-0.9, 9.34, 2.69], [-2.69, 7.59, 3.27], [-0.92, 5.91, 3.8], [-2.69, 9.88, 4.35], [-0.91, 8.16, 4.93], [-2.71, 6.45, 5.5], [-0.9, 10.42, 6.06], [-2.7, 8.73, 6.57], [-0.92, 7.0, 7.16], [-2.7, 10.99, 7.72], [-0.95, 9.27, 8.34], [-2.71, 7.54, 8.74], [-1.0, 5.84, 9.44], [-2.73, 10.03, 10.01], [-4.44, 5.83, 9.45], [-2.9, 6.25, 11.55], [-0.92, 10.6, 11.62], [0.04, 8.52, 12.75], [-2.54, 9.89, 13.18], [-0.94, 6.23, 13.49], [-2.51, 7.75, 14.42], [-0.74, 9.4, 14.92], [-2.65, 11.01, 15.53], [-0.84, 7.07, 16.08], [-2.62, 8.79, 16.64], [-0.86, 10.49, 17.2], [-2.65, 6.51, 17.75], [-0.86, 8.22, 18.33], [-2.66, 9.9, 18.9], [-0.88, 5.94, 19.46], [-2.67, 7.62, 19.99], [-0.89, 9.36, 20.58], [-2.68, 11.01, 21.18], [0.88, 5.35, 2.08], [2.68, 3.69, 2.69], [0.89, 1.94, 3.27], [2.67, 0.25, 3.81], [0.88, 4.21, 4.36], [2.66, 2.51, 4.93], [0.87, 0.8, 5.5], [2.66, 4.78, 6.03], [0.88, 3.06, 6.62], [2.64, 1.35, 7.16], [0.86, 5.33, 7.7], [2.69, 3.66, 8.26], [0.92, 1.93, 8.9], [2.86, 2.46, 10.4], [0.88, 4.28, 9.88], [0.93, 2.91, 11.78], [0.99, 0.69, 11.14], [2.67, 4.7, 11.65], [3.04, 2.49, 12.74], [0.87, 4.57, 13.37], [2.91, 0.4, 13.79], [0.94, 2.0, 14.19], [2.72, 3.7, 14.9], [0.94, 5.35, 15.61], [2.75, 1.46, 16.03], [0.92, 3.09, 16.59], [2.72, 4.79, 17.21], [0.92, 0.88, 17.77], [2.71, 2.54, 18.31], [0.92, 4.24, 18.88], [2.7, 0.29, 19.46], [0.91, 1.97, 19.99], [2.69, 3.7, 20.57], [0.91, 5.36, 21.17], [0.89, 11.0, 2.08], [2.67, 9.34, 2.69], [0.88, 7.59, 3.26], [2.67, 5.91, 3.8], [0.88, 9.86, 4.37], [2.66, 8.16, 4.94], [0.87, 6.46, 5.48], [2.65, 10.4, 6.06], [0.86, 8.7, 6.65], [2.63, 7.01, 7.19], [0.89, 10.96, 7.77], [2.63, 9.24, 8.32], [0.75, 7.52, 8.96], [2.62, 5.92, 9.46], [0.8, 9.74, 10.06], [2.64, 8.07, 10.47], [0.91, 6.51, 11.47], [2.59, 10.2, 11.62], [2.58, 8.13, 12.82], [0.94, 10.57, 13.24], [2.84, 5.93, 13.78], [1.0, 7.48, 14.55], [2.62, 9.43, 14.92], [0.92, 11.16, 15.55], [2.74, 7.07, 16.14], [0.94, 8.8, 16.66], [2.71, 10.51, 17.2], [0.92, 6.52, 17.79], [2.7, 8.23, 18.34], [0.91, 9.92, 18.91], [2.7, 5.94, 19.45], [0.91, 7.62, 20.0], [2.69, 9.37, 20.59], [0.9, 11.02, 21.18], [4.46, 11.0, 2.09], [6.25, 9.34, 2.69], [4.46, 7.59, 3.27], [6.25, 5.91, 3.8], [4.45, 9.86, 4.37], [6.24, 8.16, 4.94], [4.46, 6.46, 5.49], [6.23, 10.4, 6.04], [4.43, 8.7, 6.62], [6.25, 7.01, 7.18], [4.43, 10.92, 7.73], [6.22, 9.26, 8.28], [4.42, 7.53, 8.87], [6.26, 5.88, 9.4], [4.43, 9.77, 10.04], [6.18, 8.06, 10.43], [4.34, 6.58, 11.62], [6.27, 10.35, 11.59], [6.02, 8.15, 12.79], [4.45, 9.93, 13.21], [6.11, 6.05, 13.85], [4.39, 7.71, 14.45], [6.27, 9.4, 14.91], [4.56, 11.07, 15.48], [6.26, 7.14, 16.05], [4.47, 8.82, 16.64], [6.28, 10.46, 17.21], [4.51, 6.52, 17.77], [6.27, 8.22, 18.32], [4.49, 9.91, 18.9], [6.28, 5.94, 19.46], [4.48, 7.62, 19.99], [6.27, 9.36, 20.58], [4.48, 11.02, 21.18], [-1.28, 8.06, 10.81]]}, "notes_on_the_results": {"doubts": ["For Nb in place of Cu, with one Cu vacancy, at the boundary: in this narrow cell it can travel through its periodic image, by a closed row of displaced atoms or by leaving a part of itself behind, which is no lone defect's route. Such forms, and the hops whose proposed paths do so, were set aside. ", "For Nb as an interstitial, or on a site beside an interstitial Cu atom, at the boundary: in this narrow cell it can travel through its periodic image, by a closed row of displaced atoms or by leaving a part of itself behind, which is no lone defect's route. Such forms, and the hops whose proposed paths do so, were set aside. ", "For Nb as an interstitial, or on a site beside an interstitial Cu atom, at the boundary: its highest hop along [1-30] moves 4 atoms at once, by 9.4 Å in all, in a cell only 9.1 Å wide, so its barrier may depend on that width."]}, "run_times": ["search for forms and paths on the learned potential PET-MAD, 34 runs (107 to 161 atoms): 2 to 3,282 s each on 8 vCPUs (AMD EPYC, AMD EPYC 9755, Intel Xeon).", "search for forms and paths on the learned potential PET-MAD, 4 runs (159 to 161 atoms): 710 to 5,259 s each on 16 vCPUs (AMD EPYC 9755, Intel Xeon 6975P-C).", "force constants on the learned potential PET-MAD, from which DFT's optimiser starts, 35 runs (159 to 161 atoms): 59 to 289 s each on 8 vCPUs (AMD EPYC 9755).", "r²SCAN relaxations of forms, paths and saddles in the DFT code, 45 runs (159 to 161 atoms): 13 to 156 s each on one H100.", "r²SCAN single point, with a search for lower electronic states, in the DFT code, 25 runs (107 to 161 atoms): 27 to 58 s each on one H100.", "PBEsol stresses of the perfect crystal, for its lattice, in the DFT code (1 atoms): 4 s on 16 vCPUs (AMD EPYC).", "PBEsol single point, with a search for lower electronic states, in the DFT code, 11 runs (107 to 161 atoms): 20 to 50 s each on one H100.", "RPBE stresses of the perfect crystal, for its lattice, in the DFT code (1 atoms): 5 s on 16 vCPUs (AMD EPYC).", "RPBE single point, with a search for lower electronic states, in the DFT code, 11 runs (107 to 161 atoms): 21 to 54 s each on one H100.", "r²SCAN single point, with a search for lower electronic states, in the DFT code, 2 runs (108 to 160 atoms): 371 to 796 s each on 16 vCPUs (AMD EPYC).", "PBEsol single point, with a search for lower electronic states, in the DFT code (160 atoms): 453 s on 16 vCPUs (AMD EPYC).", "RPBE single point, with a search for lower electronic states, in the DFT code (160 atoms): 482 s on 16 vCPUs (AMD EPYC).", "r²SCAN relaxations of forms, paths and saddles in the DFT code, 13 runs (107 to 108 atoms): 287 to 1,207 s each on 8 vCPUs (AMD EPYC 9755).", "PBEsol single point, with a search for lower electronic states, in the DFT code (108 atoms): 311 s on 8 vCPUs (AMD EPYC).", "RPBE single point, with a search for lower electronic states, in the DFT code (108 atoms): 339 s on 8 vCPUs (AMD EPYC)."]}